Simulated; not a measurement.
{"formula": "Ba6IrAgAu2", "space_group": "R3", "property": "Bader charges", "method": {"name": "r²SCAN, with Bader's analysis of the density", "program": "our DFT code", "known_error": "In our tests on over 100 crystals, our DFT code's and VASP's mean charges of an element differed by 0.01 e in the median, and by about 0.3 e at most, in perchlorates, where our DFT code's match a calculation with all the electrons."}, "notes": ["A Bader charge is not an oxidation state: in a salt it's usually smaller, and in an alloy it also counts how the atoms share the space.", "Our own script averages the atoms' charges, and gives any maximum of the density on a bond between two like atoms of a non-metal or metalloid to those atoms.", "Electrons between the atoms, as in an electride, count as an atom's unless the density has a maximum there.", "The values leave out spin–orbit coupling."], "values": {"mean_charges_e": {"Ba": 1.03, "Ir": -2.06, "Ag": -1.21, "Au": -1.45}, "mean_basin_volumes_Å3": {"Ba": 39.0, "Ir": 46.1, "Ag": 49.4, "Au": 48.7}}, "structure": {"cell": {"a": 8.065, "c": 22.732}, "sites": [["Ba", "9b", -0.0002, 0.3114, 0], ["Ba", "9b", 0.0287, 0.67, 0.8234], ["Ir", "3a", 0, 0, 0.0759], ["Ag", "3a", 0, 0, 0.5791], ["Au", "3a", 0, 0, 0.2539], ["Au", "3a", 0, 0, 0.7434]], "relaxed_in": "r²SCAN", "starting_structure": "a calculated one from the Alexandria database"}, "ground_state": {"method": "r²SCAN", "program": "our DFT code", "energy_above_hull_meV_per_atom": 35, "magnetic_order": "none"}, "run_times": {"this_property": ["Our DFT code, r²SCAN single point with Bader charges (10 atoms, 6×6×6 k-mesh): 24 s on 16 vCPUs (AMD EPYC)."]}}